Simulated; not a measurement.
{"formula": "MoSe2", "space_group": "P6_3/mmc", "property": "the elastic constants, and the bulk, shear and Young's moduli", "method": {"name": "small strains, starting from the crystal as relaxed in optB88-vdW", "program": "VASP 6.6.1", "run_in": "optB88-vdW", "as_run": ["VASP strained the relaxed crystal, in optB88-vdW."], "by_quantity": ["bulk modulus: optB88-vdW, Hill's mean"], "in_general": "The cell is strained slightly along each independent direction, its atoms are relaxed, and the elastic constants are read from the stresses, in the ground state's own method and magnetic order. The moduli are Hill's means for a dense polycrystal at 0 K. They say how a perfect crystal gives at first, and nothing of when it yields or breaks. Our DFT code, VASP or ABINIT gives the forces and stresses, and our own scripts fit the constants to them. Outside our DFT code they also relax the atoms, and they correct VASP's stress for its cutoff."}, "notes": ["VASP strained the relaxed crystal, in optB88-vdW."], "caution": "Some of these results are doubtful; see the notes after them.", "values": {"bulk_modulus_in_GPa": 47, "shear_modulus_in_GPa": 31, "Young's_modulus_in_GPa": 76}, "structure": {"cell": {"a": 3.332, "c": 13.17}, "sites": [["Mo", "2c", "1/3", "2/3", 0.25], ["Se", "4f", "1/3", "2/3", 0.6226]], "relaxed_in": "optB88-vdW", "starting_structure": "a calculated one from the Materials Project"}, "notes_on_the_results": {"notes": ["Elastic constants in GPa (atoms relaxed under strains of about 1%, x along a and y in the plane of a and b): C₁₁ = 168, C₁₂ = 42.5, C₁₃ = 11.6, C₃₃ = 46.0, C₄₄ = 13.2.", "A polycrystal, by Hill's mean: bulk modulus 46.9 GPa, shear modulus 30.8 GPa, Young's modulus 75.9 GPa, Poisson's ratio 0.23. The crystal is so anisotropic that the mean is only a rough guide, since Reuss's and Voigt's bounds put the bulk modulus between 36.8 and 57.0 GPa and the shear modulus between 22.8 and 38.9 GPa."]}, "run_times": {"this_calculation": ["The learned potential PET-OMat, finite-difference Hessian to precondition DFT's relaxation, 5 runs (6 atoms): 9 s each on 4 vCPUs (AMD EPYC), summing to 45 s.", "VASP, optB88-vdW relaxation in a fixed cell for the elastic constants, 5 runs (6 atoms, 588 k-points): from 75 s (1 step) to 6.7 min (3 steps) on 16 vCPUs, summing to 18 min.", "VASP, optB88-vdW single point for the elastic constants (6 atoms, 588 k-points): 66 s on 16 vCPUs (AMD EPYC).", "Together these used 5.2 vCPU-hours."]}}